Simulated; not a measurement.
{"formula": "BaAg2In9", "space_group": "P6/mmm", "property": "plasma frequency and Fermi velocity", "method": {"name": "r²SCAN", "program": "The DFT code and BoltzTraP2 26.3.1", "known_error": "In our tests on 28 metals, its plasma frequencies missed the measured ones by 13% in the median and were mostly too high, most of all in the magnets Fe and FeSn, at 1.7 and 2.6 times the measured."}, "notes": ["BoltzTraP2 interpolated the bands from 968 irreducible k-points. The sums over the Fermi surface are at 300 K, without spin–orbit coupling. The plasma frequency is Drude's, unscreened. All electrons are taken to have one mean free path λ, which isn't calculated. Correlations that make electrons heavier are left out."], "values": {"plasma_frequency_eV": 5.54, "rms_fermi_velocity_1e5_m_per_s": 8.27, "resistivity_times_mean_free_path_1e-16_ohm_m2": 14.0, "lowest_plasma_frequency_eV": 5.25, "highest_plasma_frequency_eV": 5.68, "resistivity_times_mean_free_path_along_best_axis_1e-16_ohm_m2": 13.6, "resistivity_times_mean_free_path_along_worst_axis_1e-16_ohm_m2": 14.9}, "structure": {"cell": {"a": 9.293, "c": 4.374}, "sites": [["Ba", "1a", 0, 0, 0], ["Ag", "2c", "1/3", "2/3", 0], ["In", "3f", 0.5, 0, 0], ["In", "6m", 0.201, 0.402, 0.5]], "relaxed_in": "r²SCAN", "starting_structure": "a calculated one from the Alexandria database"}, "ground_state": {"method": "r²SCAN", "program": "dft", "energy_above_hull_meV_per_atom": 117, "magnetic_order": "none"}, "notes_on_the_results": {"notes": ["The plasma frequency is 5.68 eV in the ab plane and 5.25 along c, with a root mean square of 5.54. On their own k-mesh, these sums have 0.47 states per eV and atom at the Fermi level.", "The resistivity times λ is 13.6 × 10⁻¹⁶ Ω m² in the ab plane and 14.9 along c, with a harmonic mean of 14.0.", "The remaining notes are on the crystal's structure and ground state.", "Another structure of this formula, one from Alexandria in space group I4_1/amd, lies 43 meV per atom below the crystal."]}, "run_times": {"this_property": ["r²SCAN single point with band energies (12 atoms, 225 k-points, bands at 30 k-points): 52 s on 4 vCPUs (Intel Xeon).", "r²SCAN single point with band energies, 8 runs (12 atoms, 225 k-points): from 15 s (bands at 154 k-points) to 55 s (bands at 968 k-points) on 16 vCPUs (Intel Xeon), summing to 4.2 min.", "BoltzTraP2, band interpolation and Boltzmann transport, 5 runs (12 atoms): from 7 s (7 bands, 30 irreducible k-points) to 26 s (8 bands, 968 irreducible k-points) on 4 vCPUs (Intel Xeon), summing to 77 s.", "Together these used 77 vCPU-minutes."]}}